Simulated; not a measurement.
{"formula": "Gd2SiBr2", "space_group": "P-3m1", "property": "Mössbauer parameters", "of": {"nucleus": "155Gd"}, "method": {"name": "r²SCAN+rVV10", "program": "dft", "known_error": "In our tests its isomer shifts missed 17 measured ones by 0.02 mm/s on average, of a range of 0.7."}, "notes": ["The parameters are for atoms at rest. Velocities are for the γ ray of 86.5 keV. The coupling is eQVzz, for the ground level's tabulated quadrupole moment Q of +1270 mb (Stone, IAEA, INDC(NDS)-0833, 2021).", "The isomer shift is against a source in SmPd₃, from the density at the nucleus by a straight line that is fitted to the measured shifts of 17 sites. Thirteen of those sites are in closely related silicides, and none is in an oxide. In our tests on three metals, Vzz was 0.4 to 1.6 times the measured one.", "Spin–orbit coupling is left out, which can move the gradients at and beside Gd. In our tests it moved some heavy elements' by next to nothing, and Bi's in Bi₂Se₃ by over half.", "The gradients are those of the magnetic state, whose order, uneven filling of the orbitals or slight distortion can give a site a gradient or an asymmetry that the structure's symmetry forbids.", "The remaining notes are on the crystal's structure and ground state.", "r²SCAN+rVV10 can choose the wrong magnetic order, or give one to a crystal that really has none."], "caution": "The crystal's structure or ground state is in some doubt; see the notes after the results.", "structure": {"cell": {"a": 4.147, "c": 9.848}, "sites": [["Gd", "2d", "1/3", "2/3", 0.1642], ["Si", "1a", 0, 0, 0], ["Br", "2d", "1/3", "2/3", 0.6574]], "relaxed_in": "r²SCAN+rVV10", "starting_structure": "a calculated one from the Alexandria database"}, "values": {"sites": {"Gd": {"isomer_shift_mm_per_s": 0.52, "quadrupole_coupling_mm_per_s": 0.84, "Vzz_1e21_V_per_m2": 1.91, "asymmetry": 0.13, "Vzz_axis": "along c"}}}, "ground_state": {"method": "r²SCAN+rVV10", "program": "dft", "energy_above_hull_meV_per_atom": 0, "magnetic_order": "antiferromagnetic"}, "notes_on_the_results": {"notes": ["No hyperfine field is given, since in our tests at Eu and Gd its contact part was 3 to 8 times the whole measured field.", "The remaining notes are on the crystal's structure and ground state.", "In r²SCAN+rVV10, a gap as narrow as this crystal's is often half the real one, or less."]}, "run_times": {"this_property": ["r²SCAN+rVV10 single point with electric field gradients (10 atoms, 288 k-points, spin-polarised): 40 s on 16 vCPUs (Intel Xeon)."]}}